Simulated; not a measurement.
{"formula": "LiLa4Cd3", "space_group": "I4/mmm", "property": "electric field gradients and quadrupole couplings", "method": {"name": "r²SCAN", "program": "dft", "known_error": "In our tests on 74 crystals, none a known magnet or with a U, 83 quadrupole couplings lay typically 10% from the measured ones, but small ones can be far off, and in four salts with nearly degenerate d orbitals Fe's Mössbauer splittings were mostly 1.6 to 3 times too large."}, "notes": ["The gradients are for atoms at rest. Vzz is the tensor's principal value of largest size. A coupling is the size of eQVzz/h, for the isotope's tabulated quadrupole moment Q (Stone, IAEA, INDC(NDS)-0833, 2021). A site's number counts its element's sites in the structure's order.", "The gradients are those of the magnetic state, whose order, uneven filling of the orbitals or slight distortion can give a site a gradient or an asymmetry that the structure's symmetry forbids. Where it makes a site's atoms differ, the largest is given. An NQR line leaves out the hyperfine field of that order, which would split it."], "caution": "Some of these results are doubtful; see the notes after them.", "values": {"sites": {"Li": {"Vzz_1e21_V_per_m2": -0.01}, "La": {"Vzz_1e21_V_per_m2": -2.42, "asymmetry": 0.93, "Vzz_axis": "at right angles to c", "isotope": "139La", "quadrupole_coupling_size_MHz": 12.1, "highest_NQR_line_MHz": 2.34}, "Cd1": {"Vzz_1e21_V_per_m2": 4.2, "asymmetry": 0.0}, "Cd2": {"Vzz_1e21_V_per_m2": -1.85, "asymmetry": 0.0}}}, "structure": {"cell": {"a": 5.553, "c": 15.703}, "sites": [["Li", "2a", 0, 0, 0], ["La", "8g", 0, 0.5, 0.1265], ["Cd", "2b", 0, 0, 0.5], ["Cd", "4e", 0, 0, 0.2487]], "relaxed_in": "r²SCAN", "starting_structure": "a calculated one from the Alexandria database"}, "ground_state": {"method": "r²SCAN", "program": "dft", "energy_above_hull_meV_per_atom": 11, "magnetic_order": "ferromagnetic", "kind_of_order_is_decided_in_this_method": false}, "notes_on_the_results": {"notes": ["At Li, Cd1 and Cd2, a coarser mesh of k-points may change the gradient by up to a quarter, or by 0.04 × 10²¹ V/m² where it is small.", "At Li the asymmetry comes out as 0.00, and 7Li's coupling and highest NQR line as 0.0081 and 0.004 MHz. Only Vzz is given as a value, and it shows only that the gradient is near zero, since in a metal so small a one may be mostly the k-mesh's noise.", "Where the asymmetry is near 1, Vzz's sign and axis say little.", "The remaining notes are on the crystal's structure and ground state.", "The magnetic order is undecided, since the lowest states are too close to rank with confidence. DFT often gives a metal weak moments that the real one lacks, so this one's may not be real."]}, "run_times": {"this_property": ["r²SCAN single point with electric field gradients, 2 runs (8 atoms, spin-polarised): 32 s (800 k-points) and 58 s (1,728 k-points) on 16 vCPUs (Intel Xeon)."]}}